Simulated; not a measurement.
{"formula": "Bi4GeTe7", "space_group": "P-3m1", "property": "relaxed structure and ground state", "method": {"name": "vdW-DF2", "program": "VASP 6.6.1", "in_general": "The crystal is relaxed with density functional theory in VASP, a plane-wave PAW code, using vdW-DF2, a nonlocal van der Waals functional, with spin. DFT starts from a learned potential's guess (PET-MAD or PET-OMat) where that lies near the starting structure, and from the starting structure too where the guess goes far. A few collinear magnetic orders are tried wherever a moment survives, and the relaxation keeps the starting symmetry unless such an order lowers it. All this is at 0 K, for perfectly ordered crystals, without zero-point energy, spin–orbit coupling or a Hubbard U. VASP gives the energies, forces and stresses, and our own optimiser moves the atoms and the cell, with the stress corrected for the finite cutoff.", "caveats": ["Spin–orbit coupling, which is left out, may narrow or close this gap. In our tests on 266 insulators with bismuth, pooled over methods from PBE and r²SCAN to hybrids and G₀W₀, it took 0.45 eV off the gap in the median, and up to 1.7.", "The real crystal has Ge and Bi partly mixed. This is an ordered model of it."]}, "structure": {"cell": {"a": 4.589, "c": 25.42}, "sites": [["Bi", "2d", "1/3", "2/3", 0.1545], ["Bi", "2d", "1/3", "2/3", 0.4156], ["Ge", "1a", 0, 0, 0], ["Te", "1b", 0, 0, 0.5], ["Te", "2c", 0, 0, 0.2234], ["Te", "2d", "1/3", "2/3", 0.6534], ["Te", "2d", "1/3", "2/3", 0.9309]], "relaxed_in": "vdW-DF2", "starting_structure": "a calculated one from the Materials Project", "before_relaxation": {"space_group": "P-3m1", "cell": {"a": 4.383, "c": 24.914}, "sites": [["Bi", "2d", "1/3", "2/3", 0.1505], ["Bi", "2d", "1/3", "2/3", 0.4173], ["Ge", "1a", 0, 0, 0], ["Te", "1b", 0, 0, 0.5], ["Te", "2c", 0, 0, 0.2199], ["Te", "2d", "1/3", "2/3", 0.652], ["Te", "2d", "1/3", "2/3", 0.9335]]}}, "values": {"volume_Å3_per_atom": 38.63, "density_g_per_cm3": 6.45, "formation_energy_eV_per_atom": -0.197, "band_gap_eV": 0.53, "least_direct_gap_eV": 0.53, "magnetic_order": "none"}, "notes_on_the_results": {"notes": ["Relaxed Bi₄GeTe₇: space group P-3m1, 12 atoms in the primitive cell, 38.63 Å³ per atom, 6.45 g/cm³", "Neighbours: Bi1 and Bi2 have 6 Te at 3.18 to 3.43 Å [BiTe₆ octahedron, angles 84 to 93°]. Ge has 6 Te at 3.18 Å [GeTe₆ octahedron]. Te1 has 6 Bi at 3.41 Å. Te2 and Te3 have 3 Bi at 3.18 Å. Te4 has 3 Ge at 3.18 Å and 3 Bi at 3.43 Å.", "The strongest bonds, judged by their lengths, form layers, and the shortest contact between those is Te–Te at 4.10 Å.", "Formation energy: −0.197 eV per atom, from rhombohedral Bi (space group R-3m), Ge (space group Fd-3m) and trigonal Te (space group P3_121).", "Magnetism: no moments survive from a start with parallel spins.", "Band gap (vdW-DF2): 0.53 eV, direct, at A. Spin–orbit coupling, which is left out, may narrow or close this gap. In our tests on 266 insulators with bismuth, pooled over methods from PBE and r²SCAN to hybrids and G₀W₀, it took 0.45 eV off the gap in the median, and up to 1.7."]}, "run_times": {"this_calculation": ["VASP, vdW-DF2 single point (12 atoms, 16 k-points, spin-polarised, light settings): 58 s on 16 vCPUs (Intel Xeon).", "The learned potential PET-OMat, finite-difference Hessian to precondition DFT's relaxation, 2 runs (12 atoms): 8 to 10 s each on 4 vCPUs (AMD EPYC).", "VASP, vdW-DF2 relaxation, 2 runs (12 atoms): 7.0 min (25 k-points, 5 steps) and 8.6 min (98 k-points, 3 steps) on 16 vCPUs (Intel Xeon).", "VASP, vdW-DF2 single point with band energies (12 atoms, 98 k-points, bands at 42 k-points): 4.1 min on 16 vCPUs (AMD EPYC).", "Together these used 5.5 vCPU-hours."]}}